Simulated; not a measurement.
{"material": "amorphous Hf₄₂Ti₃₁Al₁₅Zr₁₂ oxide", "nominal_atomic_percent": {"Al": 5.13, "Hf": 14.36, "O": 65.81, "Ti": 10.6, "Zr": 4.1}, "how_its_cells_were_made": "The learned potential PET-MAD-S 1.6 cooled 6 melts of about 100 atoms (starting temperature 3900 to 4400 K) at 85 to 97 K/ps, with its pressure corrected to DFT's, to 45% of their starting temperature, and then to 300 K in a few ps. VASP, in r²SCAN+rVV10 without spin, then relaxed each glass's atoms and volume at 0 K. Springs kept the hot anions from pairing. So fast a quench leaves more disorder than a real glass has, and the composition may really crystallise or unmix.", "cells": 6, "density": {"method": "The volume that VASP's r²SCAN+rVV10 gave after the learned potential's quench.", "known_error": "It was 4% from the measured density (root mean square) in 45 oxide glasses and dense films.", "g_per_cm3": 6.5}, "thermal_conductivity": {"method": "Calculated by the harmonic theory of Allen and Feldman, in r²SCAN+rVV10 without spin, by our plane-wave PAW DFT code. That relaxed each cell's atoms again at its volume, to 0.003 eV/Å, and found its force constants by perturbation theory, at 500 eV and Γ. They were interpolated to 4×4×4 wavevectors, with the long-ranged forces of the Born charges. A mode's diffusivity sums its couplings to the others by the heat flux, and we gave that sum's delta function a Gaussian's standard deviation of 1.2 to 1.3 meV, which is four spacings of the lower half of the modes. The modes have Bose–Einstein statistics, and the structure is frozen at every temperature. Anharmonicity, the long free paths of sound waves, any electrons' heat and a film's interfaces are left out.", "known_error": "It usually reads low, and it failed its check on films. For about 55 bulk oxide glasses at room temperature, it gave a median 0.8 of the measured value, and 0.65 to 1.1 for eight in ten. About a quarter of those were measured as diffusivities, which we multiplied by our own heat capacities. For 19 oxide and nitride films the median was 0.8 too, but that range was 0.5 to 1.6, and it predicted the changes between one laboratory's films no better than assuming none. In–Zn and In–Ga–Zn oxides read 0.45 to 0.75, and no oxide of Hf or Zr could be checked. Other temperatures are nearly unchecked, and the cold values can be much lower still, as Si₃N₄'s was at 100 K.", "numerical_tests": "In tests on three to fourteen oxide cells each, other k-points, a higher cutoff or HSE06 moved the value at 300 K by under 2%. Twice the atoms moved Al₂O₃'s by 2%, and SiO₂'s by −1 ± 8%. VASP's force constants, with our own sum, agreed within 3% in two cells.", "at_300_k_w_per_m_k": 0.93, "its_standard_error_over_the_cells": 0.02, "by_cell_at_300_k_w_per_m_k": {"1": 0.99, "2": 0.976, "3": 0.958, "4": 0.851, "5": 0.934, "6": 0.874}, "thermal_diffusivity_at_300_k_mm2_per_s": 0.364, "by_temperature_w_per_m_k": {"100 K": 0.41, "150 K": 0.599, "200 K": 0.744, "250 K": 0.852, "300 K": 0.93, "400 K": 1.03, "500 K": 1.09, "600 K": 1.12}}, "minimum_thermal_conductivity": {"method": "Cahill and Pohl's formula, for comparison, with the speeds of sound from Voigt's averages of VASP's r²SCAN+rVV10 elastic constants. For those a learned potential proposed how the ions follow a strain.", "known_error": "For about 75 oxides and nitrides, the value at 300 K was a median 1.0 times the measured one, and 0.7 to 1.6 for eight in ten. Such cells' Young's moduli average about a fifth under the measured ones, so the speeds are probably a tenth low.", "longitudinal_and_transverse_speeds_km_per_s": [5.34, 2.84], "at_300_k_w_per_m_k": 1.0, "at_high_temperature_w_per_m_k": 1.2}, "thermodynamics": {"method": "Our harmonic sums over the same r²SCAN+rVV10 modes of our DFT code, at constant volume.", "known_error": "They weren't checked against measurements. They leave out anharmonicity, expansion, the glass transition and the configurational entropy.", "heat_capacity_j_per_g_k": {"100 K": 0.149, "150 K": 0.234, "200 K": 0.302, "250 K": 0.355, "300 K": 0.393, "400 K": 0.444, "500 K": 0.473, "600 K": 0.491}, "vibrational_entropy_at_300_k_j_per_k_and_mole_of_atoms": 18.1, "zero_point_energy_mev_per_atom": 73.2}, "vibrations": {"method": "Our sums over the same harmonic r²SCAN+rVV10 modes and Allen–Feldman diffusivities of our DFT code, with the cells pooled. A participation ratio is 1 where all atoms share a mode's energy equally.", "known_error": "They weren't checked against measurements. In four cells of various glasses, VASP's wavenumbers agreed within about 5 cm⁻¹ (root mean square). So small a cell describes the lowest band poorly, and overstates a localised mode's participation ratio.", "columns": ["per cent of the modes", "their mean diffusivity in mm²/s", "per cent of the conductivity at 300 K", "their mean participation ratio at Γ", "per cent of the infrared intensity at Γ, by the Born charges of every cell"], "by_wavenumber_per_cm": {"0 to 50": [1.2, 1.039, 4.5, 0.2, 0.1], "50 to 100": [6.0, 0.505, 11.4, 0.2, 0.6], "100 to 150": [8.2, 0.407, 12.1, 0.25, 1.5], "150 to 200": [7.9, 0.374, 10.5, 0.36, 2.8], "200 to 250": [8.1, 0.35, 9.7, 0.41, 6.0], "250 to 300": [8.1, 0.344, 9.1, 0.43, 8.4], "300 to 350": [7.6, 0.344, 8.1, 0.42, 10.1], "350 to 400": [7.3, 0.338, 7.1, 0.4, 10.6], "400 to 450": [7.2, 0.319, 6.2, 0.38, 9.7], "450 to 500": [6.8, 0.31, 5.2, 0.36, 10.9], "500 to 550": [6.3, 0.3, 4.3, 0.35, 10.0], "550 to 600": [5.4, 0.295, 3.3, 0.31, 8.0], "600 to 650": [4.8, 0.29, 2.6, 0.3, 7.0], "650 to 700": [3.5, 0.322, 1.9, 0.3, 4.0], "700 to 750": [3.4, 0.331, 1.7, 0.29, 3.2], "750 to 800": [3.3, 0.273, 1.2, 0.24, 2.0], "800 to 850": [2.5, 0.194, 0.6, 0.16, 2.1], "850 to 900": [1.6, 0.21, 0.4, 0.1, 1.8], "900 to 950": [0.6, 0.172, 0.1, 0.05, 1.0], "950 to 1000": [0.1, 0.167, 0.0, 0.02, 0.1]}}, "dielectric_response": {"method": "Perturbation theory in r²SCAN+rVV10 by our DFT code, on a shifted 2×2×2 mesh, with the ions' part from the harmonic modes at Γ. One soft mode can dominate that part in a cell, so these are medians over every cell.", "known_error": "These weren't themselves checked against measurements. In 356 oxide cells both constants were a median 2% above those of a method in VASP, whose static constant erred by about 25% against measured oxides. That one was 1.6 to 1.8 times too high for five of nine films with much La or Zr, and only 0.4 to 0.6 of the four highest measured constants, those of Nb₂O₅, SrTa₂O₆, LaLuO₃ and a bismuth borate.", "electronic_dielectric_constant": 4.54, "static_dielectric_constant": 20.7, "mean_born_charges_e": {"Al": 3.13, "Hf": 5.11, "O": -2.45, "Ti": 4.81, "Zr": 5.22}}, "run_times": ["r²SCAN+rVV10 relaxation, perturbation theory with a field and Allen–Feldman sums in our DFT code, 6 runs (99 to 102 atoms): 526 to 789 s each on 16 vCPUs (AMD EPYC)."]}